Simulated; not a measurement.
{"formula": "YAuSi", "space_group": "P6_3/mmc", "property": "optical response and colour of a metal", "method": {"name": "r²SCAN", "program": "dft", "known_error": "In our tests on 21 metals, its reflectance near 633 nm missed the measured one by 4 percentage points in the median, but by 19 to 28 in copper, TiN and AuAl₂, and in an earlier test by 38 in VN."}, "notes": ["The spectrum is that of independent particles, without local fields or spin–orbit coupling. The free electrons' damping isn't calculated, but taken as 0.1 eV. The transitions between bands are smeared by 0.1 eV, and their lifetimes, which would smooth peaks and dips, are left out.", "A reflectance is a flat surface's at normal incidence, and the colour is that of its mirror reflection in daylight. They and ε are means over polarisations. The film is free-standing and has that mean ε, and the sunlight is AM1.5G. The sphere is far smaller than the wavelength, and a value for a range is a mean over photon energy.", "r²SCAN puts the filled d bands of Au too high, so any transitions from them begin too low, in a true metal by some tenths of an eV.", "The lowest plasmon is taken as the first energy at which ε₁ rises through zero with an ε₂ under 2, or under 5 if that zero is sharp. The strongest peak of energy loss can lie far higher. Over 8 eV ε₁ often grazes zero, so the plasmon can be many eV wide, and another zero could have counted. Its energy hasn't been tested against measurement.", "The remaining notes are on the crystal's structure and ground state.", "A measured crystal that otherwise matches it is reported with a distortion to a lower symmetry, which the calculated one lacks."], "structure": {"cell": {"a": 4.247, "c": 7.947}, "sites": [["Y", "2a", 0, 0, 0], ["Au", "2c", "1/3", "2/3", 0.25], ["Si", "2d", "1/3", "2/3", 0.75]], "relaxed_in": "r²SCAN", "starting_structure": "a measured one from the Crystallography Open Database"}, "values": {"unscreened_plasma_energy_of_free_electrons_eV": 3.65, "least_unscreened_plasma_energy_over_polarisations_eV": 3.3, "polarisation_of_plasmon_and_onset": "across c", "lowest_plasmon_eV": 14.4, "interband_onset_eV": null, "reflectance_percent": {"450 nm": 33, "550 nm": 46, "633 nm": 57, "650 nm": 58}, "permittivity_at_633_nm": {"ε1": -7.0, "ε2": 15}, "interband_ε2": {"0.5 eV": 33, "0.75 eV": 41, "1 eV": 28, "1.25 eV": 23, "1.5 eV": 17, "2 eV": 13, "3 eV": 8.1, "5 eV": 11}, "plasmonic_quality_−ε1/ε2_at_633_nm": 0.47, "colour_CIELAB": {"L*": 74, "a*": 6, "b*": 16, "C*": 17}, "sunlight_absorbed_by_an_opaque_piece_percent": 48, "daylight_through_a_10_nm_film_percent": 41, "width_of_hyperbolic_range_eV": 0.0, "absorption_of_a_small_sphere_in_water_um2_per_um3": {"400 to 700 nm": 22, "700 to 1350 nm": 6.3}, "mean_interband_ε2_from_800_to_2500_nm": 30}, "ground_state": {"method": "r²SCAN", "program": "dft", "energy_above_hull_meV_per_atom": 0, "magnetic_order": "none"}, "notes_on_the_results": {"notes": ["The free electrons' plasma energy is 3.65 eV (3.8 across c and 3.3 along c). The plasmon is given for light polarised across c, where the crystal conducts best. That polarisation's ε₁ first rises through zero at 1.10 eV, but with an ε₂ of 24 that is too damped to count as a plasmon. The lowest zero that is sharp, or has little loss, is the plasmon at 14.40 eV.", "Up to 8 eV, the mean ε₂ of the transitions between bands has local peaks of 42 at 0.7 eV and 11 at 4.0 eV. For light polarised across c, the ε₂ of the transitions between bands is already over 1 at 0.3 eV, the lowest energy that is looked at, so no onset is given. A clear window, in which it stays under 1 just above the plasmon, is looked for only where the plasmon lies under 5 eV.", "At 633 nm, by axis, ε is −9.6 + 19i across c and −1.9 + 7.1i along c. Depending on the polarisation, it reflects 64% across c and 43% along c, a contrast of 21 points.", "Between 0.5 and 5 eV, a small sphere of it in water absorbs with its most prominent peak at 2.40 eV, where its cross-section for each volume is 28 μm² per μm³ and ε is −1.3 + 8.4i for the polarisation that absorbs most. By 5 eV that cross-section has risen further, to 44. The sphere's plasmon needs ε₁ near −3.5 and a small ε₂.", "From 5.01 eV to 6.26 eV, ε₁ is negative for one polarisation and positive for another, and that is the widest of several such stretches. But to count as hyperbolic it has to be larger in size than ε₂ in both, and no such range is 0.05 eV wide. Within that stretch it comes nearest at 6.12 eV, where ε is −3.7 + 7.0i across c and 2.8 + 7.3i along c.", "The remaining notes are on the crystal's structure and ground state.", "The crystal's relaxation began in space group P6_3mc with 6 atoms in the primitive cell, and ended within 0.03 Å of the higher symmetry of space group P6_3/mmc."]}, "run_times": {"this_property": ["r²SCAN single point with independent-particle optics (6 atoms, 600 k-points, 46 empty bands): 16 min on 4 vCPUs (Intel Xeon)."]}}